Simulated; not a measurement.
{"material": "amorphous Ge₁₈Te₄₄Se₃₈", "nominal_atomic_percent": {"Ge": 18.0, "Se": 38.0, "Te": 44.0}, "how_its_cells_were_made": "A learned potential (a NEP) cooled 6 melts of about 100 atoms (starting temperature 1200 K) at 0.7 K/ps, under 0.3 GPa, and another, PET-MAD, annealed them. VASP, in r²SCAN+rVV10 without spin, then relaxed each glass's atoms and volume at 0 K. The melts were cooled under a load, which was chosen to bring six trial glasses near their measured densities. So fast a quench leaves more disorder than a real glass has, and the composition may really crystallise or unmix.", "cell": "Number 4 of 6. One cell's values scatter about the glass's.", "atoms_in_the_cell": {"Ge": 18, "Se": 38, "Te": 44}, "structure": {"method": "A learned potential's quench, last relaxed in r²SCAN+rVV10 by our DFT code.", "cubic_cell_side_angstrom": 15.034, "positions_angstrom": {"Ge": [[3.5, 1.21, 1.4], [9.24, 14.1, 6.19], [9.81, 11.33, 13.62], [12.64, 1.35, 11.67], [8.07, 13.59, 12.39], [2.2, 14.66, 13.3], [12.82, 4.17, 8.06], [1.81, 6.09, 0.23], [3.28, 4.92, 2.74], [4.76, 14.61, 10.88], [3.44, 13.33, 2.35], [1.65, 8.58, 12.79], [3.73, 3.8, 6.08], [7.83, 11.94, 4.49], [9.74, 5.89, 6.81], [5.51, 2.77, 9.16], [1.93, 11.27, 4.77], [11.51, 0.88, 8.22]], "Se": [[5.23, 14.61, 1.48], [7.72, 3.44, 9.66], [4.72, 3.04, 2.33], [7.7, 4.74, 6.23], [14.77, 5.52, 7.75], [1.87, 0.06, 2.7], [9.92, 6.48, 9.07], [11.82, 13.51, 8.31], [1.31, 0.5, 11.25], [10.16, 12.62, 4.54], [5.62, 0.99, 7.62], [4.1, 4.51, 8.32], [0.98, 4.7, 2.02], [10.31, 12.83, 11.81], [11.76, 0.75, 13.84], [13.66, 1.0, 0.18], [7.04, 14.12, 10.34], [10.61, 1.44, 10.36], [0.69, 8.18, 15.0], [7.43, 11.6, 13.56], [13.84, 3.39, 11.61], [9.5, 13.11, 8.34], [11.43, 4.36, 6.15], [7.03, 14.04, 5.36], [3.82, 13.37, 9.07], [2.56, 1.75, 14.36], [3.85, 5.83, 4.85], [6.43, 10.11, 9.86], [3.89, 6.67, 1.27], [7.15, 10.78, 6.46], [4.4, 1.92, 11.12], [1.75, 11.14, 7.13], [4.02, 12.32, 4.41], [4.29, 13.55, 12.93], [0.14, 12.55, 3.85], [2.17, 4.98, 13.27], [13.61, 1.91, 7.9], [10.03, 1.29, 6.38]], "Te": [[13.29, 10.93, 4.5], [12.71, 2.51, 2.0], [8.19, 0.6, 13.97], [4.84, 6.83, 11.65], [12.91, 4.98, 0.81], [11.2, 6.95, 3.29], [4.17, 8.85, 13.44], [11.19, 10.18, 10.26], [7.51, 4.76, 12.0], [11.05, 12.42, 0.65], [6.92, 5.78, 14.94], [4.02, 9.74, 9.49], [5.38, 9.4, 2.31], [0.29, 13.1, 7.88], [0.48, 10.6, 11.58], [12.49, 8.04, 9.05], [0.67, 12.88, 14.46], [7.29, 8.44, 0.44], [14.65, 8.52, 5.23], [14.14, 14.32, 10.98], [12.85, 8.25, 13.96], [10.11, 4.12, 13.17], [10.52, 9.43, 2.11], [0.32, 8.79, 9.48], [9.99, 8.12, 5.53], [7.42, 5.27, 3.76], [9.87, 5.34, 0.62], [1.44, 2.77, 5.39], [3.99, 8.56, 6.91], [12.44, 10.59, 7.65], [9.18, 3.43, 2.62], [1.04, 6.53, 11.33], [0.02, 5.13, 5.24], [1.72, 8.95, 3.57], [6.67, 8.27, 6.34], [2.72, 11.46, 0.64], [7.23, 7.74, 10.81], [7.06, 11.62, 2.03], [10.23, 8.77, 13.22], [2.35, 14.97, 7.75], [9.04, 14.33, 1.21], [5.43, 2.02, 5.25], [13.1, 9.81, 1.35], [11.95, 4.84, 10.48]]}}, "density": {"method": "The volume that VASP's r²SCAN+rVV10 gave after the learned potential's quench.", "known_error": "It was about 4% under the measured density in 32 chalcogenide glasses and films.", "g_per_cm3": 4.85}, "thermal_conductivity": {"method": "Calculated by the harmonic theory of Allen and Feldman, in r²SCAN+rVV10 without spin, by our plane-wave PAW DFT code. That relaxed the cell's atoms again at its volume, to 0.003 eV/Å, and found its force constants by perturbation theory, at 300 eV and Γ. They were interpolated to 4×4×4 wavevectors, with the long-ranged forces of the Born charges. A mode's diffusivity sums its couplings to the others by the heat flux, and we gave that sum's delta function a Gaussian's standard deviation of 0.31 meV, which is four spacings of the lower half of the modes. The modes have Bose–Einstein statistics, and the structure is frozen at every temperature. Anharmonicity, the long free paths of sound waves, any electrons' heat and a film's interfaces are left out.", "known_error": "It usually reads low, and it failed its check on changes. For about 35 chalcogenide glasses and films at room temperature, it gave a median of about 0.75 of the measured value, and 0.6 to 1.15 for eight in ten. Most bulk selenides read about 0.7, as did Ge₂Sb₂Te₅, the best-measured film, while one laboratory's films and two Te-rich glasses mostly read high. It followed the changes among bulk Ge–Ga–Se glasses, but among like tellurides it did worse than assuming none. Other temperatures are unchecked, and many such glasses soften or crystallise below 600 K.", "at_300_k_w_per_m_k": 0.125, "along_x_y_and_z_at_300_k_w_per_m_k": [0.121, 0.114, 0.139], "by_temperature_w_per_m_k": {"100 K": 0.117, "150 K": 0.122, "200 K": 0.123, "250 K": 0.124, "300 K": 0.125, "400 K": 0.125, "500 K": 0.126, "600 K": 0.126}}, "dielectric_response": {"method": "Perturbation theory in r²SCAN+rVV10 by our DFT code, on one shifted k-point, with the ions' part from the harmonic modes at Γ. One soft mode can dominate that part in a cell.", "known_error": "These weren't checked against measurements, and defect levels in a quenched cell's gap can inflate them. In 99 chalcogenide cells the electronic constant was a median 6% above that of a method in VASP, and the static one 9%. In this cell, the program warned that the k-points may be too few for this response.", "electronic_dielectric_constant": 12.1, "static_dielectric_constant": 23.5, "mean_born_charges_e": {"Ge": 2.63, "Se": -1.4, "Te": 0.13}}, "run_times": ["r²SCAN+rVV10 relaxation, perturbation theory with a field and Allen–Feldman sums in our DFT code (100 atoms): 2,897 s on 16 vCPUs (AMD EPYC)."]}